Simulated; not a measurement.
{"formula": "EuAl2Ge2", "space_group": "P-3m1", "property": "surface energy and work function", "of": {"face": "(1 0 -1 0)", "termination": "half a plane of Eu, with AlGe at 1.22 Å beneath it as cut"}, "method": {"name": "r²SCAN on a slab", "program": "dft", "known_error": "In our r²SCAN tests on four faces of Fe and Ni, work functions were 0.25 to 1.0 eV too low, and Fe's mean surface energy matched measurement; other magnets' are untested."}, "notes": ["The slab was started in the crystal's magnetic order, and no other was tried at the face.", "The surface stress is rough: in our test on one face of a metal, it went from 0.8 to 1.9 N/m with the mesh and the thickness.", "The moments are sizes, for each element's outermost atoms, however deep those lie. Each is within a sphere whose radius is about 0.4 of its atom's shortest bond, so a change in that bond at the face changes the value by that alone.", "The cut leaves half of one plane on each side, and a face that ends in a whole plane can have very different values.", "The cut breaks 9.9 Eu–Al (3.61 Å), 9.9 Eu–Ge (3.10 Å) and 6.6 Al–Ge (2.55 Å) bonds per nm², besides 3.3 Al–Al (3.06 Å) contacts, for the two new faces together.", "The slab is bare and stoichiometric. A learned potential (PET-OMat) chose its cut and starting positions, from which r²SCAN relaxed it. A reconstruction may have been missed, and no other thickness was tried.", "The remaining notes are on the crystal's structure and ground state.", "r²SCAN puts Eu's filled 4f levels too high, which narrows the gap of a compound of divalent Eu or closes it, and its volume can be 5% too small.", "r²SCAN can choose the wrong magnetic order in a metal."], "caution": "The crystal's structure or ground state is in some doubt; see the notes after the results.", "values": {"surface_energy_J_per_m2": 1.0, "work_function_eV": 2.55, "tensile_surface_stress_averaged_over_directions_N_per_m": 0.0, "outer_atoms_move_out_from_slab_middle_A": {"Eu": -0.12}, "moment_within_spheres_of_topmost_atoms_μB": {"Eu": 6.91}, "their_moment_within_spheres_in_the_crystal_μB": {"Eu": 6.79}}, "structure": {"cell": {"a": 4.217, "c": 7.186}, "sites": [["Eu", "1a", 0, 0, 0], ["Al", "2d", "1/3", "2/3", 0.3709], ["Ge", "2d", "1/3", "2/3", 0.7339]], "relaxed_in": "r²SCAN", "starting_structure": "a measured one from the Crystallography Open Database", "slab": {"atoms": 30, "thickness_A": 11.0, "surface_cell": {"a": 7.19, "b": 8.43, "gamma": 90.0}}}, "ground_state": {"method": "r²SCAN", "program": "dft", "energy_above_hull_meV_per_atom": 0, "magnetic_order": "ferromagnetic", "kind_of_order_is_decided_in_this_method": false}, "notes_on_the_results": {"notes": ["Another cut of this face gives 1.07 J/m², as the mean of its two sides.", "The remaining notes are on the crystal's structure and ground state.", "The magnetic order is undecided, since the lowest states are too close to rank with confidence."]}, "run_times": {"this_property": ["The learned potential PET-OMat, first guess at the structure, which DFT may not use (5 atoms): 10 s on 4 vCPUs (AMD EPYC).", "The learned potential PET-OMat, screening and relaxations of candidate slabs, 3 runs (at most 96 atoms): from 18 s (1 face) to 3.2 min (12 faces) on 16 vCPUs, summing to 4.3 min.", "r²SCAN relaxation in a fixed cell, 5 runs (spin-polarised, cell with vacuum, 5 steps): from 15 s (10 atoms, 81 k-points) to 2.4 min (30 atoms, 30 k-points) on 16 vCPUs (AMD EPYC), summing to 5.7 min.", "r²SCAN single point, 10 runs (spin-polarised): from 9 s (5 atoms, 1,690 k-points) to 85 s (30 atoms, 56 k-points, cell with vacuum) on 16 vCPUs (AMD EPYC), summing to 7.4 min.", "Together these used 4.6 vCPU-hours.", "These runs were for 5 cuts of its faces together."]}}